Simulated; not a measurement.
{"formula": "Sr5W3O14", "space_group": "Cc", "property": "surface energy and band edges", "of": {"face": "(0 0 1)", "termination": "Sr, with Sr at 0.19 Å and O at 0.83 Å beneath it as cut"}, "method": {"name": "r²SCAN on a slab, with HSE06 for the band edges that are marked so", "program": "dft", "known_error": "In our tests on ten faces, ionisation energies were on average 0.4 eV off in HSE06 and 0.8 in r²SCAN, and up to 1.1 and 1.7 too low (MgO), and seven faces' affinities 0.3 and 0.4 eV off on average, and up to 0.9 and 1.2; the surface energy is untested."}, "notes": ["The band edges are the crystal's own, and leave out the face's states in the gap.", "The cut breaks 24.1 Sr–O (2.41 to 3.16 Å) bonds per nm², for the two new faces together.", "The slab is bare and stoichiometric. A learned potential (PET-OMat) chose its cut and starting positions, from which r²SCAN relaxed it, with its middle held. A reconstruction may have been missed.", "The values leave out spin–orbit coupling.", "The remaining notes are on the crystal's structure and ground state.", "The crystal's structure is within 0.1 Å of space group Aea2.", "The gap in r²SCAN is typically 20 to 30% too narrow, by our tests."], "caution": "Some of these results are doubtful; see the notes after them.", "values": {"surface_energy_J_per_m2": 1.24, "ionisation_energy_eV": 3.88, "electron_affinity_eV": 1.04, "ionisation_energy_hse06_eV": 4.6, "electron_affinity_hse06_eV": 0.76, "gap_at_face_eV": 2.32, "filled_surface_states_above_valence_top_eV": 0.37, "empty_surface_states_below_conduction_bottom_eV": 0.14, "tensile_surface_stress_averaged_over_directions_N_per_m": -1.9, "outer_atoms_move_out_from_slab_middle_A": {"Sr": -0.53}}, "structure": {"cell": {"a": 10.821, "b": 10.727, "c": 10.876, "beta": 89.99}, "sites": [["Sr", "4a", 0, 0.0003, 0], ["Sr", "4a", -0.0001, 0.5004, 0.0533], ["Sr", "4a", 0.0041, 0.2516, 0.278], ["Sr", "4a", 0.2417, 0.2637, 0.5362], ["Sr", "4a", 0.241, 0.2364, 0.0174], ["W", "4a", 0.2428, 0.4916, 0.7743], ["W", "4a", 0.2428, 0.0086, 0.779], ["W", "4a", 0.484, 0.25, 0.2766], ["O", "4a", 0.0111, 0.2049, 0.6122], ["O", "4a", 0.011, 0.2952, 0.941], ["O", "4a", 0.1266, 0.1275, 0.8214], ["O", "4a", 0.1267, 0.3724, 0.7321], ["O", "4a", 0.1522, 0.431, 0.4026], ["O", "4a", 0.1528, 0.0682, 0.1505], ["O", "4a", 0.1703, 0.3878, 0.168], ["O", "4a", 0.1709, 0.1121, 0.3854], ["O", "4a", 0.336, 0.39, 0.8854], ["O", "4a", 0.3364, 0.1103, 0.6681], ["O", "4a", 0.3531, 0.4316, 0.6521], ["O", "4a", 0.3535, 0.0695, 0.9011], ["O", "4a", 0.3748, 0.1286, 0.2324], ["O", "4a", 0.3746, 0.3712, 0.3209]], "relaxed_in": "r²SCAN", "starting_structure": "a calculated one from the Materials Project", "slab": {"atoms": 88, "thickness_A": 21.8, "surface_cell": {"a": 7.62, "b": 7.62, "gamma": 89.5}}}, "ground_state": {"method": "r²SCAN", "program": "dft", "energy_above_hull_meV_per_atom": 68, "magnetic_order": "none"}, "notes_on_the_results": {"notes": ["The lowest of the face's empty states lies only 1.17 eV under the vacuum level, and so may reach well outside the face.", "Another cut of this face gives 1.15 J/m²."]}, "run_times": {"this_property": ["The learned potential PET-OMat, first guess at the structure, which DFT may not use (44 atoms): 13 s on 4 vCPUs (Intel Xeon).", "The learned potential PET-OMat, screening and relaxations of candidate slabs, 5 runs: from 4.3 min (at most 128 atoms, 1 face) to 23 min (at most 200 atoms, 7 faces) on 16 vCPUs (AMD EPYC), summing to 51 min.", "r²SCAN single point, 22 runs: from 13 s (44 atoms, 4 k-points, cell with vacuum) to 21 min (132 atoms, 40 k-points, cell with vacuum) on 16 vCPUs, summing to 1.7 h.", "r²SCAN single point (44 atoms, 20 k-points): 71 s on 4 vCPUs (Intel Xeon 6975P-C).", "r²SCAN single point (44 atoms, 440 k-points): 6.2 min on 16 vCPUs (AMD EPYC).", "r²SCAN relaxation in a fixed cell, 6 runs (cell with vacuum): from 49 s (44 atoms, 9 k-points, 8 steps) to 4.9 min (88 atoms, 20 k-points, 6 steps) on 16 vCPUs, summing to 12 min.", "r²SCAN single point with band energies, 4 runs: from 15 s (44 atoms, 16 k-points, bands at 1 k-point) to 3.1 min (88 atoms, 9 k-points, bands at 20 k-points, cell with vacuum) on 16 vCPUs (Intel Xeon), summing to 6.3 min.", "HSE06 single point with band energies (44 atoms, 18 k-points, bands at 1 k-point): 64 s on 32 vCPUs (Intel Xeon).", "HSE06 single point, 2 runs (44 atoms, 4 k-points, cell with vacuum): 53 to 54 s each on 16 vCPUs (Intel Xeon).", "Together these used 49 vCPU-hours.", "These runs were for 7 cuts of its faces together."]}}